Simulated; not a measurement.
{"formula": "Bi2O2(SO4)", "space_group": "C2/c", "property": "point defect", "of": {"defect": "O vacancy", "site": ["O", "8f", 0.248, 0.4735, 0.622]}, "method": {"name": "HSE06 supercell at one k-point, with the atoms held where r²SCAN left them after a search in PBEsol, and corrected for its size", "program": "VASP 6.6.1, with our DFT code for the band gap and the permittivities, and pydefect 0.10.1 for the correction", "known_error": "Seven anion vacancies' levels were 0.5 eV from measured ones on average."}, "notes": ["Only the nearest neighbours are listed, so longer bonds may be left out.", "In such a compound of Bi, HSE06's gap may be too wide as well as too narrow, and the levels' depths err with it.", "The remaining notes are on the crystal's structure and ground state.", "With spin–orbit coupling a gap in r²SCAN is usually too narrow, so it needn't be nearer the real one than the gap without."], "caution": "Some of these results are doubtful; see the notes after them.", "structure": {"cell": {"a": 14.227, "b": 4.229, "c": 8.191, "beta": 106.66}, "sites": [["Bi", "8f", 0.1678, -0.0115, 0.0833], ["S", "4e", 0, 0.4499, 0.25], ["O", "8f", 0.0084, 0.246, 0.4006], ["O", "8f", 0.09, 0.3561, 0.7826], ["O", "8f", 0.248, 0.4735, 0.622]], "relaxed_in": "r²SCAN", "starting_structure": "a calculated one from the Open Quantum Materials Database"}, "values": {"host_band_gap_eV": 4.04, "stable_charges": [2, 0], "further_charges_may_be_stable": true, "transition_levels": [{"charges": "+2/0", "above_valence_band_eV": 2.5, "below_conduction_band_eV": 1.53}]}, "ground_state": {"method": "r²SCAN", "program": "our DFT code", "energy_above_hull_meV_per_atom": 0, "magnetic_order": "none"}, "notes_on_the_results": {"notes": ["Charges from +2 to −4 were calculated, in a supercell of 90 atoms whose images lie 9.5 Å apart. There, at one mean-value k-point, away from Γ, VASP relaxed 21 defect structures with PBEsol, and then, with r²SCAN, the best at each charge that the defect held. A relaxation stops, often at its first step in the second functional, once it is predicted to gain under 4 meV more in the first or 8 meV in the second, and that gain is counted. One that runs out of steps may have up to 50 meV left. The size correction (after Kumagai and Oba) uses a static permittivity of 23 to 59 by axis. Of three sites it is on the one that is lowest at a charge of +2, by 0.81 and 2.05 eV in PBEsol. Its other charges were started only there, and on another site its levels may differ.", "VASP then ran HSE06 on seven of the defect's structures and on the perfect cell, with the atoms held. Those are the states that were stable in r²SCAN or might become so, and the hybrid hasn't tested any other charge. The valence-band top is the perfect cell's highest level, moved by r²SCAN's step from its k-point to the true top, and the gap of 4.0 eV is HSE06's by our DFT code. These values leave out spin–orbit coupling, which narrows the ground state's gap by 0.65 eV.", "The study in r²SCAN has these doubts. A charge more negative than −2 would be unusual for this defect, and isn't counted. A separate search, for the crystal's neutral vacancies, which our DFT code relaxed from a learned potential's guesses, found this defect lower, with a formation energy at the valence-band top of 0.64 eV at a charge of 0, though perhaps on another site. So a stable charge or a level may be missing or wrong here. Whether a charge more negative than 0 is stable isn't known, since that turns on an energy that this method can't give. The hybrid ran only on its structures, so a level beside a charge of −4 isn't settled here either.", "As the Fermi level rises through the gap, the defect's charge seems to go from +2 to 0, then −4. (+2/0) lies 2.50 eV above the valence-band top and 1.53 eV below the conduction-band bottom. It takes more than one electron at once (negative U), and there the charge +1 lies 0.18 eV higher. (0/−4) isn't settled, and came out 3.11 eV above the valence-band top and 0.92 eV below the conduction-band bottom. It takes more than one electron at once (negative U), and there the charge −1 lies 0.32 eV higher, −2 lies 0.17 eV higher and −3 lies 0.15 eV higher.", "Counting from the valence-band top, the study from r²SCAN's energies, in the same gap, has (+2/0) at 2.47 eV; (0/−4) at 3.23 eV. Not all of that study's levels are settled.", "At a charge of +2, its 4 nearest Bi (at first 2.24 to 2.52 Å away) move about 0.25 Å outwards. At a charge of 0, its 4 nearest Bi (at first 2.24 to 2.52 Å away) move by up to 0.1 Å outwards and 0.2 Å inwards. At a charge of −4, one Bi atom nearby moves 1.3 Å towards the site, and then has 6 O at 2.85 to 3.44 Å and 3 Bi at 2.92 to 2.97 Å.", "At a charge of −4 the defect has more electrons than its kind usually holds. The extra electrons may be trapped on the host's atoms beside it, and no run shows whether they would be lower if trapped far away.", "The remaining notes are on the crystal's structure and ground state.", "Without spin–orbit coupling, a wide gap in r²SCAN of an oxide of Bi is typically within about 10% of the measured edge of absorption."]}, "run_times": {"this_property": ["Our DFT code, r²SCAN single point (18 atoms, 36 k-points): 14 s on 4 vCPUs (Intel Xeon Platinum 8259CL).", "Our DFT code, HSE06 single point with band energies (18 atoms, 25 k-points, bands at 5 k-points): 57 s on 16 vCPUs (AMD EPYC).", "Our DFT code, r²SCAN single point with band energies (18 atoms, 80 k-points, bands at 4 k-points): 14 s on 4 vCPUs (AMD EPYC).", "Our DFT code, r²SCAN DFPT Γ-point phonons, permittivity and Born charges with their ground state (18 atoms, 36 k-points, further k-points of its own for the field's response): 30 s on 16 vCPUs (AMD EPYC).", "Our DFT code, r²SCAN DFPT Γ-point phonons with their ground state (18 atoms, 144 k-points): 60 s on 16 vCPUs (AMD EPYC).", "pydefect, finite-size charge corrections, 30 runs: 2 to 5 s each on 4 vCPUs, summing to 1.7 min.", "Its runs, timed or not, include those on the perfect crystal, and the semilocal search for the defect's structures."]}}